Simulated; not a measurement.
{"formula": "Zr6VGa2", "space_group": "P-62m", "property": "magnetic ground state among collinear orders", "method": {"name": "r²SCAN", "program": "dft", "known_error": "On metals of V to Ni other than oxides and halides in our tests, it told rightly whether a magnet has a net moment or is an antiferromagnet in 82 of 96, made strong magnets' net moments 14% too large on average, and gave moments to 13 of 22 that have no magnetic order. Its competing phases and elements may have used any of our builds. Put on one zero, their energies agreed within 0.13 meV per atom in nine of ten, but about one magnetic run in fifty ended in another state."}, "notes": ["The moments are spins alone, and a site's is that within a sphere whose radius is about 0.4 of its atom's shortest bond.", "A label such as Zr1 counts that element's sites, in the structure's order.", "Moments that are too large can reverse the polarisation's sign, as they do in iron.", "In our tests r²SCAN made most magnetic metals' net moments too large, a few by over half. A weak moment can be several times too large, and even a large one may not be real."], "caution": "Some of these results are doubtful; see the notes after them.", "values": {"magnetic_order": "ferrimagnetic", "kind_of_order_is_decided_in_this_method": false, "net_moment_μB_per_formula_unit": 0.7, "magnetisation_T": 0.044, "site_moments_μB": {"Zr1": 0.24, "Zr2": 0.11, "V": -1.15}, "spin_polarisation_at_fermi_level_percent": -4, "list_of_orders": [{"order": "parallel spins on V", "energy_meV_per_magnetic_atom": 0}, {"order": "spins opposed in all of the V–V pairs at 4.00 Å and none at 7.35 Å", "energy_meV_per_magnetic_atom": 2.2}, {"order": "spins opposed in all of the V–V pairs at 4.00 Å and 1/3 at 7.35 Å", "energy_meV_per_magnetic_atom": 11.1}, {"order": "spins opposed in all of the V–V pairs at 4.00 Å and 2/3 at 7.35 Å (0.9 μB on V)", "energy_meV_per_magnetic_atom": 15.8}]}, "structure": {"cell": {"a": 7.346, "c": 3.998}, "sites": [["Zr", "3f", 0.4147, 0, 0], ["Zr", "3g", 0.7534, 0, 0.5], ["V", "1a", 0, 0, 0], ["Ga", "2d", "1/3", "2/3", 0.5]], "relaxed_in": "r²SCAN", "starting_structure": "a calculated one from the Alexandria database"}, "ground_state": {"method": "r²SCAN", "program": "dft", "energy_above_hull_meV_per_atom": 63}, "notes_on_the_results": {"notes": ["By their coarse meshes of k-points, the list's energies can be several meV off.", "The polarisation is averaged over about 0.1 eV, and is negative since it favours the minority spin.", "The magnetic order is undecided, since the lowest states are too close to rank with confidence. One of them has opposed spins and no net moment, and the values are for another. The largest moments, on V, are outweighed by an opposed spin that is spread over the other atoms and between them.", "This is the lowest state found from ten collinear starts. The list's distances and energies, per V, are from rougher runs with fewer k-points, on the structure relaxed from parallel spins. With the two compared states relaxed and with the full k-points, the best other state whose large spins aren't parallel lies 3.4 meV per V higher. The list leaves out further states, from +20 up."]}}